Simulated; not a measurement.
{"title": "Diffusion of Bi through Ni₃Si, by Ni vacancies", "series": ["Bi in silicides, on a metal's site", "Guests in Ni₃Si, on the Ni site"], "method": "Plane-wave PAW DFT in our DFT code, in a neutral periodic cell of the ideal crystal, of fixed size, at 0 K, with no zero-point energy or spin–orbit coupling. The learned potential PET-MAD-S 1.6 proposed starting structures, and gives none of the values. r²SCAN relaxed them with quicker settings: a 2×2×2 k-mesh, a smearing of 0.2 eV, coarser grids, larger cores for a host's late metals, and plane waves that fade out around 390 eV. r²SCAN's energies are single points at those structures, on a 7×7×7 mesh (interpolated from a coarser one) with that cutoff at 510 eV and a search for lower electronic and magnetic states, and are extrapolated from a smearing of 0.1 eV to none. PBEsol, RPBE and optB86b-vdW gave single points on the coarse mesh, with spin only where r²SCAN has moments and with those structures stretched to each one's own lattice, and take r²SCAN's correction for the mesh.", "search": "The potential found 12 forms and tried 54 paths between them. r²SCAN then made 17 relaxations, screened the saddles that could matter by single points, and made 17 climbing-image elastic bands, from bent starts. No saddle's vibrations were calculated. The search allows one vacancy, within 4.5 Å of the guest, and at most one host atom on a wrong site, so it leaves out clusters of vacancies. This is diffusion through the perfect lattice, while in a real film grain boundaries are often much faster.", "definitions": "The migration barrier is the highest saddle of the lowest path found on which the guest can travel without end, over the defect's lowest form. The pair has to travel as a whole, so the vacancy must also get round the guest, or leave it and come back. A binding energy is positive where the two attract. The activation energies are the highest saddle over the lone guest on its site, with and without the cost of making the vacancy, and hold at low temperature while few guests are paired. But where a vacancy costs less than the binding energy, most guests on these sites are paired in equilibrium, so the one with equilibrium vacancies counts from the pair, and equals the migration barrier. Clusters aren't allowed for. A guest that prefers another sort of site has to pay that difference too. A removed host atom goes to a reservoir at either of two limits. Each is where the host meets that pure element (face-centred cubic Ni; diamond-cubic Si) or, if that comes first, where the other element's vacancies cost nothing. Each method has its own limits, which are named as in r²SCAN. These are outer bounds, which ignore antisites, the host's other compounds and any that the guest would form. A relaxation volume is by how much the defect would swell a free crystal, and directions are on the conventional cell's three axes.", "known_errors": "Against measurements, the main method's activation energies with equilibrium vacancies, taken at a pure element's chemical potential or midway between the two and not at these records' narrower limits, were 51% off on average (2.25 eV, and at worst 101% too high, for Mo in MoSi₂) for 10 cases in TiC, ZrC, NbC, NiAl, MoSi₂, TiSi₂, CoSi₂ and TiN, and 9 were too high. That misses our mark for the values. The other functionals erred alike. The cell's size and the search's limits explain a part. The rest, which wasn't tested, is probably that real samples are off stoichiometry, and diffuse by clusters of defects or along boundaries. So diffusion in a real film may be many decades faster. The barrier wasn't checked apart from the other terms. In tests, a final mesh 1.6 times as dense moved 9 barriers by 0.01 eV on average (0.4% of their size, and 0.03 eV at most), and 21 vacancies' formation energies by 0.03 eV on average (1.4% of their size, and 0.13 eV at most). Cells of twice the size moved 14 barriers by 0.09 eV on average (3.0% of their size, and 0.39 eV at most), and 12 vacancies' formation energies by 0.07 eV on average (2.3% of their size, and 0.29 eV at most). VASP in our DFT code's place moved 7 barriers by 0.01 eV on average (0.3% of their size, and 0.02 eV at most), and 4 vacancies' formation energies by 0.01 eV on average (0.3% of their size, and 0.02 eV at most). The search can miss a lower path or form. Of 53 routes that a test searched again, twice as hard and with other potentials, 4 ended with a saddle or a resting form over 0.1 eV lower, and 2 with one that much higher, by up to 23% of the barrier. Binding energies are less sure in proportion. The denser mesh moved 7 of them by 0.03 eV on average (9% of their size, and 0.06 eV at most), and the larger cells moved 10 by 0.04 eV (10%, and 0.14 eV at most).", "doubts": ["Some of these results are doubtful; see the notes after them."], "host": {"name": "Ni₃Si", "structure": "Cu₃Au type", "space_group": "Pm-3m (221)", "r²SCAN lattice constants, Å": [3.464, 3.464, 3.464], "r²SCAN bulk modulus, GPa": 240, "supercell": "108 sites, at least 10.39 Å from their images", "formation energy, eV per atom": {"r²SCAN": -0.43, "PBEsol": -0.53, "RPBE": -0.43, "optB86b-vdW": -0.45}, "r²SCAN mean Bader charges, e": {"Ni": -0.16, "Si": 0.47}, "r²SCAN chemical potentials, in eV from the pure elements'": {"Ni-rich": {"Ni": 0.0, "Si": -1.74}, "Si-rich": {"Si": 0.0}}}, "values": {"migration barrier, eV": {"PBEsol": 2.34, "RPBE": 2.1, "optB86b-vdW": 2.19}, "vacancy's formation energy, eV": {"against pure Ni": {"r²SCAN": 1.57, "PBEsol": 1.7, "RPBE": 1.43, "optB86b-vdW": 1.56}, "Ni-rich": {"r²SCAN": 1.57, "PBEsol": 1.7, "RPBE": 1.43, "optB86b-vdW": 1.56}, "Si-rich": {"r²SCAN": 0.99, "PBEsol": 1.0, "RPBE": 0.86, "optB86b-vdW": 0.96}}, "activation energy with equilibrium vacancies, eV": {"Ni-rich": {"PBEsol": 2.34, "RPBE": 2.1, "optB86b-vdW": 2.19}, "Si-rich": {"PBEsol": 2.34, "RPBE": 2.1, "optB86b-vdW": 2.19}}, "r²SCAN binding energy of a pair 4.24 Å apart, partly with the quicker settings, eV": 0.09, "the path's highest hop that moves the guest": {"in which": "the guest moves 1.78 Å", "its top over the lowest pair, eV": {"r²SCAN": 1.44, "PBEsol": 1.36, "RPBE": 1.2, "optB86b-vdW": 1.28}}, "directions": "That barrier is for travel in all three dimensions."}, "rates": {"about": "Each is log₁₀ of a rate in s⁻¹, as ν exp(−E/kT) with that functional's energy. ν is 4.7 THz, the frequency in a sine-shaped well of the limiting hop's r²SCAN height, length and mass. That leaves out the entropy and the number of equivalent hops, which can add two or more decades, and an error of 0.1 eV is 0.75 decades at 400 °C.", "one pair's passages over the highest saddle": {"100 °C": {"r²SCAN": -20.9, "PBEsol": -19.0, "RPBE": -15.7, "optB86b-vdW": -16.9}, "400 °C": {"r²SCAN": -5.9, "PBEsol": -4.9, "RPBE": -3.0, "optB86b-vdW": -3.7}, "800 °C": {"r²SCAN": 1.0, "PBEsol": 1.7, "RPBE": 2.8, "optB86b-vdW": 2.4}}}, "the lowest form, in r²SCAN": {"form": "The guest is on a site of Si, 0.2 Å from its centre. Empty or shared site: Ni (2.2 Å from the guest). An atom of Si (4.1 Å from the guest) stands on a site of Ni.", "guest's nearest atoms' distances, Å": {"Ni": [2.51, 2.52, 2.53, 2.56, 2.56, 2.57, 2.61, 2.63, 2.64, 2.65, 2.69]}, "guest's Bader charge, e": 0.44, "guest's Bader volume, Å³": 17.2, "guest's moment, μB": 0.0, "relaxation volume, Å³": 10.9, "atoms around the guest (x y z from it, Å)": "Ni -1.68 -1.86 -0.17; Ni 0.16 -1.87 1.68; Ni -1.71 1.86 -0.12; Ni 0.10 1.77 1.84; Ni -1.69 0.00 -1.93; Ni 1.94 -0.01 1.68; Ni 1.90 1.79 -0.12; Ni 0.12 1.78 -1.93; Ni 1.93 -1.80 -0.14; Ni 0.13 -1.80 -1.94; Ni 1.91 0.00 -1.91; Si -3.35 -0.02 -0.16; Si 0.26 -0.13 3.35; Si 0.13 3.46 -0.13; Si 0.14 -3.49 -0.16"}, "the highest saddle, in r²SCAN": {"on a hop in which": "an atom of Ni moves 2.59 Å", "that atom's nearest atoms' distances, Å": {"Si": [2.17, 2.77], "Ni": [2.22, 2.54, 2.64, 2.68, 2.69], "Bi": [2.4]}, "guest's nearest atoms' distances, Å": {"Ni": [2.4, 2.47, 2.5, 2.5, 2.51, 2.54, 2.56, 2.57, 2.59, 2.61], "Si": [2.74]}, "guest's Bader charge, e": 0.36, "guest's Bader volume, Å³": 16.2, "guest's moment, μB": 0.0, "relaxation volume, Å³": 14.1, "atoms around the guest (x y z from it, Å)": "Ni -0.74 -2.14 0.80; Ni -1.78 1.72 -0.02; Ni 0.12 1.68 -1.85; Ni 0.13 1.68 1.86; Ni -1.71 -0.16 -1.84; Ni -1.74 -0.05 1.85; Ni 1.92 1.69 0.00; Ni 1.92 -0.20 1.70; Ni 0.15 -1.96 -1.68; Ni 1.94 -0.16 -1.73; Si 1.90 -1.98 -0.04; Si 0.11 3.32 0.00; Si -3.36 -0.14 0.00; Si 0.12 -0.18 -3.47; Si 0.11 -0.14 3.48"}, "path": {"about": "Energies here are r²SCAN's with the quicker settings, over form A, which is the lowest with the final ones. These hops can be repeated without end, and each round advances the guest by 2.0 Å along [1 -1 1] on average.", "forms": {"A": {"energy, eV": 0.0, "form": "The guest is on a site of Si, 0.2 Å from its centre. Empty or shared site: Ni (2.2 Å from the guest). An atom of Si (4.1 Å from the guest) stands on a site of Ni."}, "B": {"energy, eV": 1.08, "form": "The guest is on a site of Si, 0.14 Å from its centre. Empty or shared site: Ni (4.4 Å from the guest). An atom of Si (2.8 Å from the guest) stands on a site of Ni."}, "C": {"energy, eV": 1.22, "form": "The guest is on a site of Si, 0.14 Å from its centre. Empty or shared site: Ni (4.3 Å from the guest). An atom of Si (2.7 Å from the guest) stands on a site of Ni."}, "D": {"energy, eV": 0.67, "form": "The guest is on a site of Si, 0.17 Å from its centre. Empty or shared site: Ni (2.3 Å from the guest). An atom of Si (2.7 Å from the guest) stands on a site of Ni."}, "E": {"energy, eV": 0.8, "form": "The guest is on a site of Si, 0.27 Å from its centre. Empty or shared site: Ni (2.2 Å from the guest). An atom of Si (2.7 Å from the guest) stands on a site of Ni."}, "F": {"energy, eV": 1.14, "form": "The guest is on a site of Ni, 0.46 Å from its centre. Empty or shared site: Si (2.0 Å from the guest). An atom of Si (3.1 Å from the guest) stands on a site of Ni."}, "G": {"energy, eV": 1.96, "form": "The guest is on a site of Ni, 0.04 Å from its centre. Empty site: Ni (3.5 Å from the guest)."}}, "hops": [{"from": "A", "to": "B", "in which": "an atom of Si moves 2.37 Å", "top, eV": 1.47}, {"from": "B", "to": "C", "in which": "an atom of Ni moves 2.45 Å", "top, eV": 2.36}, {"from": "C", "to": "D", "in which": "an atom of Ni moves 2.32 Å", "top, eV": 2.0}, {"from": "D", "to": "E", "in which": "an atom of Ni moves 2.59 Å"}, {"from": "E", "to": "F", "in which": "the guest moves 1.78 Å", "top, eV": 1.44}, {"from": "F", "to": "G", "in which": "an atom of Si moves 2.34 Å", "top, eV": 2.39}, {"from": "G", "to": "F", "in which": "an atom of Si moves 2.34 Å", "top, eV": 2.39}, {"from": "F", "to": "E", "in which": "the guest moves 1.78 Å", "top, eV": 1.44}, {"from": "E", "to": "D", "in which": "an atom of Ni moves 2.59 Å"}, {"from": "D", "to": "D", "in which": "an atom of Si moves 2.72 Å", "top, eV": 2.29}, {"from": "D", "to": "C", "in which": "an atom of Ni moves 2.32 Å", "top, eV": 2.0}, {"from": "C", "to": "B", "in which": "an atom of Ni moves 2.45 Å", "top, eV": 2.36}, {"from": "B", "to": "A", "in which": "an atom of Si moves 2.37 Å", "top, eV": 1.47}]}, "notes_on_the_results": {"doubts": ["A host atom's hop limits the path, and atoms can take wrong sites well under its top. Cycles with two host atoms on wrong sites weren't tried, so the barrier is an upper bound.", "The host's atoms are arranged otherwise in the lowest pair than round the lone vacancy. The other methods take r²SCAN's choice for each, which may itself make their binding energies differ."]}, "run_times": ["r²SCAN relaxation of the perfect supercell, in our DFT code (108 atoms): 38 s on 16 vCPUs (AMD EPYC).", "r²SCAN single points at the full cutoff, on the fine mesh with a search for lower electronic states, and on the coarse mesh, in our DFT code, 11 runs (107 to 108 atoms): 38 to 80 s each on one H100.", "single points in PBEsol, RPBE, optB86b-vdW, in our DFT code, 4 runs (107 to 108 atoms): 14 to 42 s each on one H100.", "relaxations of a reference crystal or molecule in each functional, in our DFT code, 8 runs (1 to 8 atoms): 6 to 62 s each on 8 vCPUs (AMD EPYC).", "a search for forms and paths with the learned potential PET-MAD-S 1.6, which only proposes structures (107 atoms): 1,484 s on 8 vCPUs (AMD EPYC).", "a stretch of the search for the lowest path, which is many r²SCAN relaxations and elastic bands, in our DFT code (107 atoms): 286 s on one H100.", "a search for single sites' forms with the learned potential PET-MAD-S 1.6, which only proposes structures, 2 runs (107 to 108 atoms): 59 to 270 s each on 4 vCPUs (Intel Xeon).", "r²SCAN relaxations of one site, in our DFT code, 2 runs (107 to 108 atoms): 69 to 102 s each on 8 vCPUs (AMD EPYC, AMD EPYC 9755)."]}